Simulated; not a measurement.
{"material": "amorphous SiO₂/largely crystalline HfO₂ with an oxide layer of 75% Ba and 25% Lu", "family": "dipole layers between amorphous silica and largely crystalline hafnia", "design": {"dopant": "Ba", "codopant": "Lu", "share": 25}, "added_cations_1e14_per_cm2": {"Ba": 5.44, "Lu": 1.81}, "method": "Learned potentials made this structure. NEP89 quenched the two films, and PET-MAD relaxed them, and then, with every mass set to 25 u, melted the middle of the stack at 5000 K, held it at 3200 K for 4.5 ps, cooled it to 1400 K in 9 ps and then to 100 K, and relaxed it. r²SCAN at 500 eV (PAW, Γ point, dipole correction) then relaxed it for up to 12 steps, towards 0.12 eV/Å. Atoms tagged 0 stayed where the potentials put them, and those tagged 2 moved as one body. The undoped stacks' and crystalline oxides' values were calculated beforehand in the DFT code, with the same PAW files. A threshold shift is the vacuum step of a blank, which is the same stack with a layer of HfO₂, less this stack's.", "check_against_measurements": "This method missed its check: for six elements, differences between mean shifts were 0.32 V off, where 0.25 was allowed and predicting no change gives 0.44. That supports a large change's direction, and not its size. The other quantities are unchecked. No measured shift was compared for Ba. No measured shift was compared for Lu.", "limits": "There is no silicon channel, gate metal or fixed charge, and the layer was put at the interface by hand. The potentials have no explicit long-range electrostatics. PET-MAD's energies favour large dipoles more than r²SCAN's do, so it probably exaggerates differences between layers. The slab's free faces can set its gap. The melt's height is fixed by an assumed volume for each oxide, which the added thickness mostly repeats.", "note": "This is one small glass. Its step scatters from glass to glass by 0.6 to 1.2 V, depending on the layer, so only the mean of many is a prediction. A state's shares are as the DFT code divides it among the atoms, and another division would give other shares.", "zero_of_the_shifts": "The blank only adds HfO₂ to HfO₂, which should shift nothing, yet its vacuum step lies 0.26 ± 0.05 V from that of the stack with no layer, for an unknown cause. So the zero of these shifts is unsure by about that much, and those from the blank were mostly more negative than the measured ones.", "threshold_shift_of_all_cells_V": {"mean": -1.091, "standard_error": 0.083, "cells": 128, "mean_from_the_stack_with_no_layer": -0.827}, "r2SCAN": {"vacuum_step_hafnia_less_silica_eV": -0.76, "slab_gap_eV": 4.426, "highest_filled_state_shares": {"Si": 0.01, "O": 0.94, "Hf": 0.02, "Ba": 0.02, "Lu": 0.02}, "lowest_empty_state_shares": {"Si": 0.0, "O": 0.39, "Hf": 0.6, "Ba": 0.01, "Lu": 0.0}, "threshold_shift_V": 0.139, "largest_force_left_eV_per_angstrom": 0.113, "dopants": {"Ba": {"effective_coordination_number": 5.96, "oxygen_bond_angstrom": 2.725, "share_of_its_oxygens_on_Si": 0.55, "share_of_its_oxygens_on_Hf": 0.55}, "Lu": {"effective_coordination_number": 5.31, "oxygen_bond_angstrom": 2.216, "share_of_its_oxygens_on_Si": 0.64, "share_of_its_oxygens_on_Hf": 0.36}}, "Si_O_Si_bridges": 41, "oxygens_on_one_Si": 14, "O_O_bonds": 0}, "structure_from_the_learned_potentials": {"cell_angstrom": [10.5, 10.5, 30.0], "elements": "Si O O Si Si O O O O Si O O O Si O Si O Si O O O O Si O Si Si Si Si O O Si O O O Si Si Si Si O O O O Si O O O Si O O O O O O O O Si O O O O O O O O O Si O Si O Si O Si O O O Hf O O Hf O Hf Hf Hf O O Hf Hf O Hf O O O Hf O Hf O O O O O Hf Hf O O Hf O Hf O O O O O O Hf Hf O O Hf O O O O O Hf O Hf O O O Hf O Hf O O O Hf Hf O O Hf O O O O O Ba Ba Ba Ba O O Ba Lu O Ba O O O Lu O O", "tags": "01111010111010101101110001110011001101001000010100111111110111100010000121221121212121122221121111212221221111211112212212112222221221121211212111111111111111111", "positions_angstrom": [[6.169, 8.598, 8.655], [3.284, 10.201, 12.026], [9.835, 3.321, 9.518], [10.049, 1.568, 11.914], [9.523, 4.222, 10.806], [3.147, 6.063, 6.896], [5.877, 6.087, 11.855], [7.966, 6.501, 6.152], [5.454, 8.026, 9.979], [9.605, 8.956, 15.163], [5.479, 8.55, 12.468], [3.481, 0.656, 8.316], [9.982, 3.255, 12.042], [1.668, 5.991, 7.586], [7.81, 7.562, 10.997], [1.436, 3.488, 6.287], [8.197, 9.705, 14.86], [2.475, 1.046, 12.51], [7.749, 8.847, 8.846], [9.293, 4.557, 17.207], [5.077, 1.281, 10.324], [1.55, 7.302, 11.76], [9.06, 3.06, 6.632], [9.16, 4.525, 7.277], [2.323, 1.757, 8.503], [1.49, 7.53, 13.407], [6.476, 4.546, 11.741], [0.815, 6.905, 10.371], [2.502, 4.258, 5.274], [5.231, 5.897, 5.496], [8.747, 7.83, 9.636], [0.268, 8.498, 14.021], [0.892, 1.212, 9.025], [1.892, 6.64, 9.066], [6.19, 7.591, 11.353], [4.814, 6.906, 17.392], [6.396, 6.218, 6.64], [1.068, 0.203, 17.181], [6.425, 4.864, 7.577], [9.197, 1.808, 7.666], [9.391, 1.074, 13.241], [5.918, 7.503, 7.496], [6.14, 3.351, 7.0], [2.119, 2.193, 6.951], [5.834, 2.175, 8.07], [3.046, 2.827, 9.553], [3.899, 4.96, 5.923], [4.656, 10.232, 14.249], [10.445, 3.09, 5.692], [4.702, 3.563, 6.251], [3.016, 8.168, 13.653], [3.458, 2.364, 12.124], [10.419, 5.57, 10.709], [1.491, 6.138, 14.194], [7.916, 4.539, 10.959], [4.204, 2.62, 10.7], [5.243, 3.847, 10.868], [9.259, 1.058, 10.513], [7.493, 2.953, 6.118], [5.284, 8.262, 16.672], [10.408, 9.896, 16.293], [10.255, 8.158, 10.156], [4.258, 5.775, 16.354], [9.209, 6.753, 8.484], [0.376, 6.528, 6.665], [5.028, 0.92, 8.734], [1.108, 1.19, 11.665], [9.854, 1.72, 9.148], [5.696, 10.062, 8.234], [9.309, 6.097, 7.035], [1.32, 4.409, 7.647], [4.109, 9.271, 13.105], [7.452, 10.017, 22.908], [5.572, 8.632, 21.011], [2.198, 2.281, 24.674], [5.702, 3.652, 23.199], [5.869, 3.747, 17.499], [8.17, 0.445, 17.897], [3.954, 6.236, 24.302], [9.064, 7.648, 15.982], [2.202, 3.651, 23.201], [3.832, 3.732, 17.217], [9.201, 8.903, 23.201], [2.535, 0.927, 20.557], [5.704, 5.091, 24.725], [7.539, 1.908, 20.729], [0.641, 7.487, 20.603], [7.45, 7.491, 22.717], [0.454, 6.238, 24.302], [0.449, 7.49, 22.717], [9.202, 7.532, 24.675], [5.635, 6.144, 20.76], [9.285, 9.758, 19.186], [5.704, 10.341, 24.724], [1.938, 4.61, 19.541], [0.508, 3.134, 19.213], [6.138, 6.284, 18.101], [9.13, 3.341, 21.106], [2.199, 7.531, 24.677], [0.234, 8.391, 18.901], [2.201, 8.902, 23.203], [7.454, 6.237, 24.301], [3.946, 7.49, 22.718], [7.821, 2.579, 15.631], [0.452, 0.988, 24.299], [0.452, 10.015, 22.911], [0.719, 1.693, 20.565], [4.043, 4.353, 19.433], [0.466, 0.453, 18.704], [0.234, 5.792, 19.505], [0.448, 2.239, 22.715], [5.858, 3.43, 21.078], [7.588, 8.613, 18.863], [9.339, 4.347, 19.129], [7.253, 7.498, 20.517], [9.202, 10.341, 24.725], [3.945, 2.239, 22.715], [6.155, 4.681, 19.407], [0.454, 4.767, 22.912], [2.202, 10.34, 24.725], [2.2, 3.323, 21.096], [5.699, 2.282, 24.67], [2.291, 8.612, 21.023], [3.942, 7.191, 20.701], [2.205, 5.089, 24.726], [3.952, 0.988, 24.3], [9.199, 2.282, 24.671], [3.952, 4.766, 22.911], [5.7, 7.532, 24.673], [9.202, 3.653, 23.199], [7.63, 3.054, 19.053], [7.453, 0.989, 24.298], [3.951, 10.015, 22.911], [9.229, 0.695, 20.634], [7.961, 5.675, 19.875], [5.701, 8.903, 23.2], [4.056, 2.313, 20.424], [7.447, 2.242, 22.714], [5.756, 1.095, 20.201], [7.005, 2.006, 17.247], [9.203, 5.091, 24.725], [9.183, 8.431, 21.008], [7.453, 4.768, 22.909], [2.421, 9.819, 17.009], [6.491, 3.973, 13.22], [4.184, 9.953, 18.866], [7.433, 5.347, 15.776], [3.795, 4.924, 13.791], [1.067, 6.946, 16.804], [3.91, 2.95, 15.44], [3.751, 2.061, 18.391], [6.878, 1.188, 13.629], [7.11, 9.308, 16.718], [2.27, 6.107, 20.863], [10.412, 2.809, 15.121], [2.09, 4.67, 17.559], [1.467, 1.627, 16.57], [5.746, 0.598, 16.651], [3.468, 0.846, 15.686], [3.756, 7.272, 18.625], [2.145, 1.119, 14.048]]}, "structure_after_r2SCAN": {"cell_angstrom": [10.5, 10.5, 30.0], "elements": "Si O O Si Si O O O O Si O O O Si O Si O Si O O O O Si O Si Si Si Si O O Si O O O Si Si Si Si O O O O Si O O O Si O O O O O O O O Si O O O O O O O O O Si O Si O Si O Si O O O Hf O O Hf O Hf Hf Hf O O Hf Hf O Hf O O O Hf O Hf O O O O O Hf Hf O O Hf O Hf O O O O O O Hf Hf O O Hf O O O O O Hf O Hf O O O Hf O Hf O O O Hf Hf O O Hf O O O O O Ba Ba Ba Ba O O Ba Lu O Ba O O O Lu O O", "tags": "01111010111010101101110001110011001101001000010100111111110111100010000121221121212121122221121111212221221111211112212212112222221221121211212111111111111111111", "positions_angstrom": [[6.169, 8.598, 8.655], [3.435, 10.062, 12.052], [9.856, 3.311, 9.492], [10.184, 1.49, 11.905], [9.604, 4.164, 10.823], [3.147, 6.063, 6.896], [5.976, 5.975, 11.852], [7.966, 6.501, 6.152], [5.502, 7.942, 9.966], [9.989, 8.546, 15.276], [5.678, 8.478, 12.425], [3.481, 0.656, 8.316], [10.143, 3.174, 12.006], [1.668, 5.991, 7.586], [7.878, 7.475, 10.963], [1.436, 3.488, 6.287], [8.658, 9.41, 15.01], [2.62, 0.898, 12.544], [7.749, 8.847, 8.846], [9.912, 4.18, 17.281], [5.095, 1.232, 10.319], [1.632, 7.172, 11.762], [9.06, 3.06, 6.632], [9.16, 4.525, 7.277], [2.323, 1.757, 8.503], [1.761, 7.251, 13.407], [6.568, 4.431, 11.775], [0.845, 6.87, 10.388], [2.502, 4.258, 5.274], [5.231, 5.897, 5.496], [8.778, 7.83, 9.626], [0.595, 8.208, 14.096], [0.892, 1.212, 9.025], [1.892, 6.64, 9.066], [6.274, 7.467, 11.314], [5.412, 6.372, 17.509], [6.396, 6.218, 6.64], [1.506, -0.322, 17.288], [6.425, 4.864, 7.577], [9.197, 1.808, 7.666], [9.564, 0.981, 13.243], [5.918, 7.503, 7.496], [6.14, 3.351, 7.0], [2.119, 2.193, 6.951], [5.834, 2.175, 8.07], [3.073, 2.805, 9.576], [3.899, 4.96, 5.923], [4.839, 9.972, 14.268], [10.445, 3.09, 5.692], [4.702, 3.563, 6.251], [3.282, 7.895, 13.561], [3.53, 2.259, 12.147], [10.452, 5.533, 10.707], [1.799, 5.843, 14.165], [7.999, 4.44, 10.995], [4.24, 2.567, 10.722], [5.308, 3.762, 10.914], [9.33, 1.027, 10.524], [7.493, 2.953, 6.118], [5.861, 7.722, 16.776], [10.816, 9.292, 16.534], [10.291, 8.131, 10.166], [4.914, 5.243, 16.441], [9.209, 6.753, 8.484], [0.376, 6.528, 6.665], [5.028, 0.92, 8.734], [1.243, 1.057, 11.705], [9.854, 1.72, 9.148], [5.696, 10.062, 8.234], [9.309, 6.097, 7.035], [1.32, 4.409, 7.647], [4.283, 9.089, 13.074], [8.107, 9.374, 22.994], [6.214, 8.036, 21.084], [2.853, 1.639, 24.759], [6.357, 3.01, 23.284], [6.456, 3.207, 17.628], [8.676, -0.075, 18.125], [4.609, 5.594, 24.387], [9.365, 7.216, 16.005], [2.857, 3.009, 23.286], [4.435, 3.266, 17.314], [9.856, 8.26, 23.286], [3.136, 0.368, 20.611], [6.36, 4.448, 24.81], [8.159, 1.32, 20.786], [1.298, 6.916, 20.696], [8.105, 6.848, 22.802], [1.109, 5.595, 24.387], [1.104, 6.847, 22.802], [9.857, 6.89, 24.76], [6.276, 5.542, 20.894], [9.882, 9.174, 19.319], [6.359, 9.698, 24.809], [2.55, 4.049, 19.639], [1.124, 2.585, 19.281], [6.724, 5.736, 18.238], [9.791, 2.714, 21.174], [2.854, 6.888, 24.762], [0.871, 7.84, 19.009], [2.856, 8.259, 23.288], [8.109, 5.595, 24.386], [4.602, 6.847, 22.803], [8.288, 2.114, 15.79], [1.107, 0.346, 24.384], [1.107, 9.373, 22.996], [1.306, 1.145, 20.654], [4.661, 3.788, 19.55], [1.018, -0.086, 18.843], [0.845, 5.229, 19.618], [1.103, 1.597, 22.8], [6.504, 2.818, 21.165], [8.243, 7.997, 18.952], [9.96, 3.79, 19.187], [7.889, 6.9, 20.614], [9.857, 9.698, 24.81], [4.6, 1.597, 22.801], [6.781, 4.108, 19.526], [1.109, 4.124, 22.997], [2.858, 9.697, 24.81], [2.813, 2.741, 21.182], [6.354, 1.64, 24.755], [2.953, 8.027, 21.111], [4.596, 6.598, 20.787], [2.86, 4.447, 24.811], [4.607, 0.346, 24.385], [9.854, 1.64, 24.756], [4.607, 4.123, 22.996], [6.355, 6.89, 24.758], [9.857, 3.011, 23.284], [8.268, 2.514, 19.128], [8.108, 0.346, 24.383], [4.606, 9.373, 22.996], [9.827, 0.088, 20.781], [8.59, 5.09, 19.98], [6.356, 8.261, 23.286], [4.657, 1.734, 20.473], [8.102, 1.599, 22.799], [6.358, 0.552, 20.153], [7.511, 1.438, 17.392], [9.858, 4.448, 24.81], [9.826, 7.829, 21.1], [8.108, 4.126, 22.994], [2.892, 9.377, 17.045], [6.623, 3.829, 13.244], [4.636, 9.381, 18.901], [7.856, 4.823, 15.838], [4.08, 4.576, 13.945], [1.281, 6.302, 16.916], [4.404, 2.529, 15.52], [4.264, 1.546, 18.41], [7.14, 0.811, 13.86], [7.661, 8.79, 16.883], [2.908, 5.53, 20.953], [10.801, 2.392, 15.175], [2.7, 4.205, 17.658], [1.768, 1.114, 16.64], [6.274, 0.077, 16.692], [3.772, 0.501, 15.767], [4.352, 6.709, 18.726], [2.394, 0.952, 14.103]]}, "run_times": ["melt and quench of 2 cells with the learned potential PET-MAD, 64 runs (161 atoms): 1,954 to 5,116 s each on 4 vCPUs (AMD EPYC, Intel Xeon).", "r²SCAN relaxation, 128 runs (161 atoms): 110 to 1,022 s each on 16 vCPUs (AMD EPYC, Intel Xeon).", "HSE06 single point, 4 runs (161 atoms): 421 to 685 s each on 16 vCPUs (AMD EPYC, Intel Xeon)."]}